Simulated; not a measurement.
{"material": "amorphous SiO₂/largely crystalline HfO₂ with an oxide layer of 50% Li and 50% U", "family": "dipole layers between amorphous silica and largely crystalline hafnia", "design": {"dopant": "Li", "codopant": "U", "share": 50}, "added_cations_1e14_per_cm2": {"Li": 3.63, "U": 3.63}, "method": "Learned potentials made this structure. NEP89 quenched the two films, and PET-MAD relaxed them, and then, with every mass set to 25 u, melted the middle of the stack at 5000 K, held it at 3200 K for 4.5 ps, cooled it to 1400 K in 9 ps and then to 100 K, and relaxed it. r²SCAN at 500 eV (PAW, Γ point, dipole correction) then relaxed it for up to 12 steps, towards 0.12 eV/Å. Atoms tagged 0 stayed where the potentials put them, and those tagged 2 moved as one body. The undoped stacks' and crystalline oxides' values were calculated beforehand in the DFT code, with the same PAW files. A threshold shift is the vacuum step of a blank, which is the same stack with a layer of HfO₂, less this stack's.", "check_against_measurements": "This method missed its check: for six elements, differences between mean shifts were 0.32 V off, where 0.25 was allowed and predicting no change gives 0.44. That supports a large change's direction, and not its size. The other quantities are unchecked. No measured shift was compared for Li. No measured shift was compared for U.", "limits": "There is no silicon channel, gate metal or fixed charge, and the layer was put at the interface by hand. The potentials have no explicit long-range electrostatics. PET-MAD's energies favour large dipoles more than r²SCAN's do, so it probably exaggerates differences between layers. The slab's free faces can set its gap. The melt's height is fixed by an assumed volume for each oxide, which the added thickness mostly repeats.", "note": "This is one small glass. Its step scatters from glass to glass by 0.6 to 1.2 V, depending on the layer, so only the mean of many is a prediction. A state's shares are as the DFT code divides it among the atoms, and another division would give other shares.", "zero_of_the_shifts": "The blank only adds HfO₂ to HfO₂, which should shift nothing, yet its vacuum step lies 0.26 ± 0.05 V from that of the stack with no layer, for an unknown cause. So the zero of these shifts is unsure by about that much, and those from the blank were mostly more negative than the measured ones.", "threshold_shift_of_all_cells_V": {"mean": -0.603, "standard_error": 0.077, "cells": 122, "mean_from_the_stack_with_no_layer": -0.338}, "r2SCAN": {"vacuum_step_hafnia_less_silica_eV": -0.988, "slab_gap_eV": 1.669, "highest_filled_state_shares": {"O": 0.92, "Si": 0.0, "Hf": 0.03, "U": 0.04, "Li": 0.01}, "lowest_empty_state_shares": {"O": 0.1, "Si": 0.0, "Hf": 0.01, "U": 0.89, "Li": 0.0}, "threshold_shift_V": -0.657, "largest_force_left_eV_per_angstrom": 0.51, "dopants": {"Li": {"effective_coordination_number": 2.89, "oxygen_bond_angstrom": 1.946, "share_of_its_oxygens_on_Si": 0.5, "share_of_its_oxygens_on_Hf": 0.67}, "U": {"effective_coordination_number": 4.98, "oxygen_bond_angstrom": 2.041, "share_of_its_oxygens_on_Si": 0.15, "share_of_its_oxygens_on_Hf": 0.8}}, "Si_O_Si_bridges": 41, "oxygens_on_one_Si": 14, "O_O_bonds": 0}, "structure_from_the_learned_potentials": {"cell_angstrom": [10.5, 10.5, 29.0], "elements": "O O O O O O Si Si Si O O O Si O Si Si Si Si O O O O O Si O O O Si O O Si O O O Si O O O Si O O Si O O O O O Si Si O Si O O O O O Si O O Si O Si O Si Si Si O O Si O O O O Hf Hf O Hf Hf O O Hf O O O Hf O O O O O O O Hf O Hf O O O O O Hf Hf O O O Hf Hf Hf O Hf O Hf O O O Hf O Hf O O O O O Hf O O O O O Hf O O Hf O Hf O O O Hf O O Hf Hf O O U U O O O O O O O U Li Li O Li U O O O Li O O", "tags": "1100110000001101000110000111010110110110110000010000101110000101010101111222211212222121212221212122212221121111211212122121111222121111111122121111111111111111111111", "positions_angstrom": [[8.499, 4.79, 11.7], [2.506, 5.652, 10.511], [2.245, 6.961, 6.079], [9.739, 0.756, 5.292], [0.843, 1.145, 11.154], [7.371, 9.571, 17.962], [4.377, 3.445, 6.86], [8.325, 4.834, 6.641], [2.793, 5.748, 7.007], [3.972, 4.904, 6.228], [1.731, 2.239, 8.93], [9.006, 8.667, 5.62], [7.215, 1.618, 13.239], [3.934, 7.722, 10.764], [6.05, 4.673, 8.868], [7.755, 9.618, 11.607], [5.438, 9.182, 6.697], [8.047, 7.608, 6.417], [8.058, 1.578, 7.063], [5.865, 6.077, 12.84], [2.996, 6.583, 13.659], [2.16, 9.079, 7.83], [0.265, 2.458, 6.869], [9.608, 6.411, 8.652], [4.755, 3.789, 8.42], [7.077, 3.841, 9.792], [1.887, 4.282, 14.28], [0.387, 10.117, 11.401], [3.973, 8.956, 6.021], [7.72, 2.311, 11.862], [6.451, 1.424, 6.941], [7.242, 10.05, 10.12], [7.595, 8.038, 11.87], [10.213, 9.863, 7.499], [0.971, 5.337, 10.982], [9.53, 2.764, 9.998], [1.187, 9.284, 5.422], [5.339, 5.83, 9.763], [5.184, 2.749, 15.196], [9.506, 5.06, 7.753], [10.18, 5.845, 10.087], [1.61, 5.778, 13.843], [5.422, 9.258, 8.34], [1.712, 4.614, 7.479], [3.032, 2.526, 6.747], [6.487, 8.022, 6.29], [5.645, 2.652, 6.229], [3.789, 6.394, 9.85], [9.346, 2.083, 6.203], [3.34, 6.514, 8.32], [2.411, 8.58, 6.294], [6.914, 4.845, 7.487], [6.962, 0.048, 12.731], [8.411, 7.38, 8.026], [0.778, 9.373, 9.996], [9.321, 10.039, 11.696], [0.636, 2.449, 10.231], [0.404, 7.352, 8.423], [8.251, 6.157, 5.704], [1.647, 2.975, 7.501], [6.047, 0.08, 6.137], [1.135, 9.799, 14.242], [5.942, 1.275, 8.474], [8.25, 3.444, 10.845], [10.173, 9.781, 5.878], [5.801, 10.454, 9.461], [8.738, 3.546, 5.719], [4.685, 0.024, 10.583], [0.667, 8.96, 8.443], [4.369, 1.741, 18.43], [0.74, 5.942, 12.455], [5.28, 4.342, 15.516], [2.073, 7.079, 19.691], [2.011, 4.543, 22.175], [9.008, 4.537, 22.182], [0.259, 0.402, 21.884], [0.265, 7.127, 23.277], [7.187, 8.308, 19.528], [5.482, 9.555, 19.959], [7.262, 5.652, 21.897], [4.461, 7.408, 12.73], [7.262, 0.403, 21.891], [5.514, 5.983, 23.708], [0.244, 3.124, 21.693], [3.761, 1.874, 23.276], [3.537, 9.607, 17.908], [2.009, 0.734, 23.694], [3.441, 7.05, 17.401], [5.508, 3.171, 23.661], [1.694, 1.537, 16.868], [2.019, 8.427, 23.64], [3.778, 8.376, 21.688], [0.256, 1.875, 23.276], [2.041, 4.486, 20.047], [3.769, 7.129, 23.276], [5.775, 2.23, 13.718], [9.015, 8.424, 23.654], [10.178, 3.059, 15.494], [2.015, 5.987, 23.7], [2.003, 3.174, 23.643], [5.515, 9.789, 22.172], [1.994, 5.677, 18.209], [9.011, 0.729, 23.701], [3.764, 0.403, 21.882], [5.519, 8.425, 23.651], [7.309, 3.543, 19.326], [7.764, 6.234, 12.839], [5.514, 4.538, 22.184], [2.296, 9.196, 15.138], [3.704, 3.269, 19.561], [1.911, 9.544, 20.033], [5.216, 5.681, 17.037], [5.506, 0.728, 23.699], [3.691, 4.534, 17.958], [0.19, 9.507, 17.984], [7.258, 1.875, 23.284], [0.555, 7.056, 17.607], [9.01, 9.788, 22.174], [10.362, 1.338, 19.007], [9.018, 5.981, 23.705], [3.769, 3.124, 21.695], [6.848, 4.713, 17.758], [3.766, 5.651, 21.892], [1.656, 0.498, 18.451], [8.979, 5.843, 16.555], [2.136, 1.985, 19.73], [5.509, 4.13, 20.082], [9.002, 3.172, 23.659], [7.257, 3.122, 21.698], [2.013, 9.793, 22.168], [6.947, 1.537, 19.17], [0.261, 5.65, 21.891], [3.821, 8.233, 19.322], [9.057, 4.17, 20.057], [4.066, 8.616, 15.868], [7.955, 4.625, 14.391], [0.715, 4.224, 17.871], [8.913, 7.176, 19.255], [0.321, 3.164, 19.489], [10.237, 9.323, 15.001], [0.259, 8.374, 21.691], [7.267, 7.129, 23.283], [1.696, 2.496, 15.176], [7.268, 8.373, 21.693], [8.989, 9.528, 20.113], [8.319, 3.639, 15.954], [0.145, 8.22, 19.477], [8.536, 7.31, 14.393], [0.993, 0.917, 14.182], [1.075, 3.732, 11.084], [3.681, 2.225, 15.2], [5.366, 10.111, 16.178], [1.193, 9.407, 12.627], [8.609, 2.826, 17.658], [9.708, 7.472, 15.95], [3.433, 9.369, 9.87], [4.924, 0.061, 12.56], [4.606, 8.982, 13.796], [9.697, 0.898, 14.983], [5.811, 0.505, 17.849], [5.447, 7.182, 15.801], [0.743, 6.56, 14.954], [8.203, 1.733, 14.479], [8.799, 0.42, 18.831], [6.214, 2.135, 16.35], [5.593, 7.168, 18.934]]}, "structure_after_r2SCAN": {"cell_angstrom": [10.5, 10.5, 29.0], "elements": "O O O O O O Si Si Si O O O Si O Si Si Si Si O O O O O Si O O O Si O O Si O O O Si O O O Si O O Si O O O O O Si Si O Si O O O O O Si O O Si O Si O Si Si Si O O Si O O O O Hf Hf O Hf Hf O O Hf O O O Hf O O O O O O O Hf O Hf O O O O O Hf Hf O O O Hf Hf Hf O Hf O Hf O O O Hf O Hf O O O O O Hf O O O O O Hf O O Hf O Hf O O O Hf O O Hf Hf O O U U O O O O O O O U Li Li O Li U O O O Li O O", "tags": "1100110000001101000110000111010110110110110000010000101110000101010101111222211212222121212221212122212221121111211212122121111222121111111122121111111111111111111111", "positions_angstrom": [[8.418, 4.996, 11.446], [2.61, 5.541, 10.479], [2.245, 6.961, 6.079], [9.739, 0.756, 5.292], [0.529, 1.162, 11.054], [7.426, 10.024, 17.65], [4.377, 3.445, 6.86], [8.325, 4.834, 6.641], [2.793, 5.748, 7.007], [3.972, 4.904, 6.228], [1.731, 2.239, 8.93], [9.006, 8.667, 5.62], [7.324, 1.826, 13.146], [3.931, 7.756, 10.68], [6.05, 4.673, 8.868], [7.609, 9.709, 11.603], [5.438, 9.182, 6.697], [8.047, 7.608, 6.417], [8.058, 1.578, 7.063], [5.796, 6.037, 12.708], [3.142, 7.018, 13.472], [2.16, 9.079, 7.83], [0.265, 2.458, 6.869], [9.608, 6.411, 8.652], [4.755, 3.789, 8.42], [7.015, 3.746, 9.762], [2.039, 4.838, 14.504], [0.248, 10.111, 11.344], [3.973, 8.956, 6.021], [8.046, 2.439, 11.84], [6.451, 1.424, 6.941], [7.221, 10.129, 10.088], [7.041, 8.23, 11.933], [10.213, 9.863, 7.499], [1.063, 5.325, 10.949], [9.554, 2.963, 9.806], [1.187, 9.284, 5.422], [5.392, 5.867, 9.731], [5.147, 3.074, 14.816], [9.506, 5.06, 7.753], [10.274, 5.829, 10.054], [1.782, 6.212, 13.741], [5.422, 9.258, 8.34], [1.712, 4.614, 7.479], [3.032, 2.526, 6.747], [6.487, 8.022, 6.29], [5.645, 2.652, 6.229], [3.829, 6.386, 9.835], [9.346, 2.083, 6.203], [3.34, 6.514, 8.32], [2.411, 8.58, 6.294], [6.914, 4.845, 7.487], [6.975, 0.28, 12.676], [8.411, 7.38, 8.026], [0.766, 9.377, 9.986], [9.218, 9.785, 11.66], [0.59, 2.5, 10.174], [0.404, 7.352, 8.423], [8.251, 6.157, 5.704], [1.647, 2.975, 7.501], [6.047, 0.08, 6.137], [1.14, 10.12, 14.141], [5.942, 1.275, 8.474], [8.297, 3.555, 10.719], [10.173, 9.781, 5.878], [5.765, 10.468, 9.435], [8.738, 3.546, 5.719], [4.643, 0.046, 10.549], [0.667, 8.96, 8.443], [4.201, 1.968, 18.232], [0.888, 6.024, 12.382], [5.158, 4.661, 15.136], [2.137, 7.507, 19.312], [2.076, 4.997, 21.819], [9.073, 4.991, 21.825], [0.324, 0.856, 21.527], [0.33, 7.58, 22.92], [7.283, 8.742, 19.189], [5.546, 9.979, 19.617], [7.327, 6.106, 21.54], [4.747, 7.704, 12.547], [7.327, 0.857, 21.534], [5.579, 6.437, 23.351], [0.309, 3.577, 21.336], [3.826, 2.328, 22.92], [3.722, 9.951, 17.574], [2.074, 1.188, 23.337], [3.541, 7.384, 17.033], [5.573, 3.625, 23.304], [1.955, 2.166, 16.642], [2.084, 8.88, 23.283], [3.843, 8.83, 21.331], [0.32, 2.329, 22.919], [2.111, 4.931, 19.676], [3.834, 7.582, 22.919], [5.917, 2.585, 13.427], [9.08, 8.878, 23.297], [10.2, 3.357, 15.222], [2.08, 6.441, 23.343], [2.068, 3.627, 23.286], [5.58, 10.242, 21.815], [2.056, 6.059, 17.842], [9.076, 1.182, 23.345], [3.829, 0.857, 21.525], [5.584, 8.879, 23.295], [7.327, 3.936, 19.032], [7.66, 6.303, 12.706], [5.579, 4.992, 21.828], [2.321, 9.598, 15.049], [3.75, 3.661, 19.228], [2.032, 9.988, 19.682], [5.23, 5.985, 16.623], [5.571, 1.182, 23.342], [3.721, 4.866, 17.596], [0.419, 9.988, 17.659], [7.323, 2.328, 22.927], [0.602, 7.496, 17.267], [9.075, 10.242, 21.818], [10.514, 1.767, 18.586], [9.082, 6.435, 23.349], [3.834, 3.578, 21.338], [6.891, 5.013, 17.347], [3.831, 6.104, 21.535], [1.89, 1.01, 18.177], [9.096, 6.086, 16.189], [2.139, 2.447, 19.545], [5.543, 4.585, 19.718], [9.067, 3.626, 23.302], [7.322, 3.575, 21.342], [2.078, 10.246, 21.811], [6.872, 1.967, 18.844], [0.326, 6.103, 21.534], [3.933, 8.6, 19.024], [9.088, 4.592, 19.705], [4.146, 8.952, 15.541], [7.927, 4.816, 14.146], [0.698, 4.683, 17.548], [8.981, 7.655, 18.81], [0.36, 3.593, 19.156], [10.206, 9.693, 14.878], [0.324, 8.828, 21.334], [7.332, 7.582, 22.926], [1.774, 2.894, 14.904], [7.333, 8.827, 21.336], [9.09, 9.988, 19.731], [8.368, 3.901, 15.747], [0.254, 8.704, 19.108], [8.62, 7.525, 14.065], [1.009, 1.232, 14.035], [1.069, 3.709, 11.129], [3.693, 2.462, 14.586], [5.495, 10.435, 15.858], [1.132, 9.584, 12.584], [8.644, 3.104, 17.445], [9.691, 7.799, 15.682], [3.375, 9.381, 9.826], [4.838, 0.405, 12.454], [4.6, 9.348, 13.562], [9.79, 1.239, 14.899], [5.766, 0.849, 17.548], [5.546, 7.485, 15.392], [0.816, 7.139, 14.661], [8.196, 1.911, 14.472], [8.88, 0.9, 18.412], [6.038, 2.496, 16.098], [5.688, 7.582, 18.636]]}, "run_times": ["melt and quench of 2 cells with the learned potential PET-MAD, 64 runs (166 atoms): 2,204 to 5,526 s each on 4 vCPUs (AMD EPYC, Intel Xeon).", "r²SCAN relaxation, 127 runs (166 atoms): 460 to 5,782 s each on 16 vCPUs (AMD EPYC, Intel Xeon).", "HSE06 single point, 4 runs (166 atoms): 668 to 1,312 s each on 16 vCPUs (AMD EPYC, Intel Xeon)."]}